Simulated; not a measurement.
{"formula": "Mo4Ir5Zn", "space_group": "P4/mmm", "property": "relaxed structure and formation energy", "method": {"name": "r²SCAN", "program": "dft", "known_error": "On alloys and other crystals with few anions or none in our tests, it missed measured formation enthalpies by 0.05 eV per atom and volumes by 1.5% on average. Its competing phases and elements may have used any of our builds. Put on one zero, their energies agreed within 0.13 meV per atom in nine of ten, but about one magnetic run in fifty ended in another state."}, "notes": ["A learned potential took the relaxation's first steps, and DFT finished it. No distortion of lower symmetry was looked for, except any that an order of spins or orbitals brings, so the crystal may be unstable against one.", "The values with spin–orbit coupling rest on a further run, with no atom moved. All the others leave it out.", "The hull is built from a list of measured and predicted phases of these elements, in the same method. Most of those were relaxed by a learned potential and then loosely by DFT, which in a few left the potential's cell as it was.", "In our tests the cohesive energies of 22 transition metals missed by 0.4 eV per atom on average, and a compound carries its elements' errors in proportion.", "The states at the Fermi level are averaged over about 0.1 eV.", "A label such as Mo1 counts that element's sites, in the structure's order.", "The formation energy is relative to bcc Mo, fcc Ir and hcp Zn.", "Our list of phases has no other structure of this formula, so none was compared."], "values": {"formation_energy_eV_per_atom": -0.322, "energy_above_hull_meV_per_atom": 16, "cohesive_energy_eV_per_atom": 6.28, "band_gap_eV": 0.0, "states_at_fermi_level_per_eV_per_atom": 0.47, "unenhanced_sommerfeld_coefficient_mJ_per_K2_per_mol_of_atoms": 1.1, "density_g_per_cm3": 16.1, "volume_Å3_per_atom": 14.54, "magnetic_order": "none", "formation_energy_with_spin_orbit_eV_per_atom": -0.316, "band_gap_with_spin_orbit_eV": 0.0, "states_at_fermi_level_with_spin_orbit_per_eV_per_atom": 0.48, "dimensions_of_bonding": 3, "is_polar": false, "nearest_neighbours_Å": {"Ir–Zn": 2.67, "Mo–Ir": 2.67}, "neighbours": {"Mo1": "8 Ir (4 at 2.74 and 4 at 2.76 Å) and 4 Mo at 2.78 Å [cuboctahedron]", "Mo2": "8 Ir (4 at 2.67 and 4 at 2.78 Å) and 4 Mo at 2.78 Å [cuboctahedron]", "Ir1": "8 Mo at 2.76 Å and 4 Ir at 2.78 Å [cuboctahedron]", "Ir2": "8 Mo (4 at 2.74 and 4 at 2.78 Å) and 4 Ir at 2.78 Å [cuboctahedron]", "Ir3": "4 Zn at 2.67 Å, 4 Mo at 2.67 Å and 4 Ir at 2.78 Å [cuboctahedron]", "Zn": "8 Ir at 2.67 Å and 4 Zn at 2.78 Å [cuboctahedron]"}, "shortest_distances_of_other_pairs_Å": {"Mo–Zn": 3.62}, "lowest_mixture_of_other_formulas": [{"formula": "MoIr", "space_group": "Pmma", "share_of_atoms": 0.689, "formation_energy_eV_per_atom": -0.34, "structure_is_from": "the Materials Project"}, {"formula": "MoIr2", "space_group": "Pnma", "share_of_atoms": 0.167, "formation_energy_eV_per_atom": -0.361, "structure_is_from": "Alexandria"}, {"formula": "Ir4Zn9", "space_group": "I4/mmm", "share_of_atoms": 0.144, "formation_energy_eV_per_atom": -0.305, "structure_is_from": "our own calculations"}], "energy_above_that_mixture_meV_per_atom": 16}, "structure": {"cell": {"a": 2.775, "c": 18.88}, "sites": [["Mo", "2g", 0, 0, 0.1027], ["Mo", "2g", 0, 0, 0.3082], ["Ir", "1c", 0.5, 0.5, 0], ["Ir", "2h", 0.5, 0.5, 0.2039], ["Ir", "2h", 0.5, 0.5, 0.4043], ["Zn", "1b", 0, 0, 0.5]], "relaxed_in": "r²SCAN", "before_relaxation": {"source": "a calculated one from the Alexandria database", "space_group": "P4/mmm", "cell": {"a": 2.79, "c": 19.133}, "sites": [["Mo", "2g", 0, 0, 0.1025], ["Mo", "2g", 0, 0, 0.3073], ["Ir", "1c", 0.5, 0.5, 0], ["Ir", "2h", 0.5, 0.5, 0.2035], ["Ir", "2h", 0.5, 0.5, 0.4029], ["Zn", "1b", 0, 0, 0.5]]}}, "notes_on_the_results": {"notes": ["No lower state came from starting with parallel or opposed spins."]}, "run_times": {"relaxation_and_ground_state": ["The learned potential PET-MAD, first guess at the structure, which DFT may not use (10 atoms): 15 s on 4 vCPUs (AMD EPYC).", "r²SCAN single point, 11 runs: from 10 s (10 atoms, 242 k-points, light settings) to 33 s (20 atoms, 121 k-points, spin-polarised, light settings) on 4 vCPUs (AMD EPYC), summing to 3.6 min.", "r²SCAN single point (20 atoms, 128 k-points, spin-polarised, light settings): 12 s on 16 vCPUs (AMD EPYC).", "r²SCAN relaxation (10 atoms, 256 k-points, 5 steps): 22 s on 4 vCPUs (AMD EPYC).", "r²SCAN relaxation (10 atoms, 676 k-points, 4 steps): 13 s on 16 vCPUs (AMD EPYC).", "r²SCAN single point with band energies (10 atoms, 392 k-points, bands at 177 k-points): 11 s on 16 vCPUs (AMD EPYC).", "r²SCAN single point with density of states (10 atoms, 162 k-points, 1,296-point k-mesh for the density of states): 22 s on 4 vCPUs (AMD EPYC).", "r²SCAN+SOC single point with density of states (10 atoms, 162 k-points, 1,296-point k-mesh for the density of states): 25 s on 16 vCPUs (AMD EPYC).", "Together these used 35 vCPU-minutes."]}}